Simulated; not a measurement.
{"formula": "NaCuTiTeSe2", "space_group": "P2_1/m", "property": "relaxed structure and formation energy", "method": {"name": "r²SCAN", "program": "dft", "known_error": "On compounds other than oxides and halides in our tests, it missed measured formation enthalpies by 0.06 eV per atom and volumes by 1.6% on average. Its competing phases and elements may have used any of our builds. Put on one zero, their energies agreed within 0.13 meV per atom in nine of ten, but about one magnetic run in fifty ended in another state."}, "notes": ["The values with spin–orbit coupling rest on a further run, with no atom moved and the spins started along c. All the others leave it out.", "The hull is built from a list of measured and predicted phases of these elements, in the same method. Most of those were relaxed by a learned potential and then loosely by DFT, which in a few left the potential's cell as it was.", "In our tests the cohesive energies of 22 transition metals missed by 0.4 eV per atom on average, and a compound carries its elements' errors in proportion.", "A label such as Se1 counts that element's sites, in the structure's order.", "Our list of phases has no other structure of this formula, so none was compared."], "caution": "Some of these results are doubtful; see the notes after them.", "structure": {"cell": {"a": 8.011, "b": 3.751, "c": 9.367, "beta": 108}, "sites": [["Na", "2e", 0.2038, 0.25, 0.2235], ["Cu", "2e", 0.0774, 0.25, 0.5954], ["Ti", "2e", 0.6793, 0.25, 0.1595], ["Te", "2e", 0.7321, 0.25, 0.4655], ["Se", "2e", 0.106, 0.25, 0.8575], ["Se", "2e", 0.556, 0.25, 0.8648]], "relaxed_in": "r²SCAN", "before_relaxation": {"source": "a calculated one from the Open Quantum Materials Database", "space_group": "P2_1/m", "cell": {"a": 7.866, "b": 3.736, "c": 9.73, "beta": 109.61}, "sites": [["Na", "2e", 0.2334, 0.25, 0.2504], ["Cu", "2e", 0.0764, 0.25, 0.6002], ["Ti", "2e", 0.6869, 0.25, 0.1601], ["Te", "2e", 0.7206, 0.25, 0.4525], ["Se", "2e", 0.0913, 0.25, 0.8514], ["Se", "2e", 0.5597, 0.25, 0.8746]]}}, "values": {"formation_energy_eV_per_atom": -0.991, "energy_above_hull_meV_per_atom": 0, "cohesive_energy_eV_per_atom": 3.82, "band_gap_eV": 0.0, "states_at_fermi_level_per_eV_per_atom": 0.18, "unenhanced_sommerfeld_coefficient_mJ_per_K2_per_mol_of_atoms": 0.42, "density_g_per_cm3": 5.21, "volume_Å3_per_atom": 22.31, "magnetic_order": "antiferromagnetic", "kind_of_order_is_decided_in_this_method": false, "net_moment_μB_per_formula_unit": 0.0, "formation_energy_with_spin_orbit_eV_per_atom": -0.988, "band_gap_with_spin_orbit_eV": 0.0, "states_at_fermi_level_with_spin_orbit_per_eV_per_atom": 0.18, "dimensions_of_bonding": 3, "is_polar": false, "nearest_neighbours_Å": {"Cu–Se": 2.39, "Ti–Se": 2.58, "Cu–Te": 2.59, "Na–Se": 2.98}, "neighbours": {"Na": "5 Se (2 at 2.98, 2 at 3.02 and 1 at 3.27 Å) and 2 Te at 3.37 Å", "Cu": "1 Se at 2.39 Å, 3 Te (2 at 2.59 and 1 at 2.66 Å), 2 Cu at 2.62 Å and 2 Ti at 3.13 Å [CuSeTe₃ tetrahedron, angles 93 to 120°]", "Ti": "5 Se (2 at 2.58, 2 at 2.62 and 1 at 2.63 Å), 1 Te at 2.77 Å and 2 Cu at 3.13 Å [TiSe₅Te octahedron, angles 83 to 100°]", "Te": "3 Cu (2 at 2.59 and 1 at 2.66 Å), 1 Ti at 2.77 Å and 2 Na at 3.37 Å", "Se1": "1 Cu at 2.39 Å, 2 Ti at 2.58 Å and 3 Na (2 at 3.02 and 1 at 3.27 Å)", "Se2": "3 Ti (2 at 2.62 and 1 at 2.63 Å) and 2 Na at 2.98 Å"}, "shortest_distances_of_other_pairs_Å": {"Na–Cu": 3.72, "Na–Na": 3.75, "Ti–Ti": 3.75}, "lowest_mixture_of_other_formulas": [{"formula": "NaTi3Se6", "space_group": "R-3", "share_of_atoms": 0.498, "formation_energy_eV_per_atom": -1.365, "structure_is_by_analogy": true}, {"formula": "Na3Cu4Te4", "space_group": "Pbam", "share_of_atoms": 0.379, "formation_energy_eV_per_atom": -0.534, "structure_is_by_analogy": true}, {"formula": "NaCuTiSe3", "space_group": "P2_1/m", "share_of_atoms": 0.069, "formation_energy_eV_per_atom": -1.09, "structure_is_from": "Alexandria"}, {"formula": "Cu3TiTe4", "space_group": "P-43m", "share_of_atoms": 0.046, "formation_energy_eV_per_atom": -0.395, "structure_is_from": "OQMD"}, {"formula": "NaTe3", "space_group": "P-3c1", "share_of_atoms": 0.008, "formation_energy_eV_per_atom": -0.478, "structure_is_from": "the Materials Project"}], "energy_above_that_mixture_meV_per_atom": -12}, "notes_on_the_results": {"notes": ["DFT reaches this structure both by itself and after a learned potential has taken the relaxation's first steps. No distortion of lower symmetry was looked for, except any that an order of spins or orbitals brings, so the crystal may be unstable against one.", "The states at the Fermi level are averaged over about 0.1 eV. Its bands overlap so little that this average may be what gives it most of them, so they and the Sommerfeld coefficient are only rough.", "Through its 2 Te and 5 Se, Na shares faces with 2 Na, edges with 2 Na, 3 Cu and 4 Ti, and corners with 3 Cu and 6 Ti. Through its 3 Te and 1 Se, Cu shares edges with 3 Na, 2 Cu and 2 Ti, and corners with 3 Na, 2 Cu (Cu–Te–Cu 93°) and 1 Ti. Through its 1 Te and 5 Se, Ti shares edges with 4 Na, 2 Cu and 4 Ti, and corners with 6 Na and 1 Cu.", "The formation energy is relative to bcc Na, fcc Cu, ω-Ti (lower in r²SCAN than its usual form), trigonal Te and trigonal Se.", "The magnetic order is undecided, since the lowest states are too close to rank with confidence. DFT often gives a metal weak moments that the real one lacks, so this one's may not be real.", "It has no gap, as the valence and conduction bands overlap, by at least 0.03 eV.", "With spin–orbit coupling it has no gap, as the valence and conduction bands overlap by at least 0.02 eV. Without it there is none, as they overlap by at least 0.03 eV. The two overlaps come from different k-points, so a change in them needn't all be the coupling's.", "Its bands, in r²SCAN, touch or overlap only slightly, and that functional can close a real gap."]}, "run_times": {"relaxation_and_ground_state": ["The learned potential PET-MAD, first guess at the structure, which DFT may not use (12 atoms): 13 s on 4 vCPUs (AMD EPYC).", "r²SCAN single point, 3 runs (12 atoms): from 20 s (120 k-points, light settings) to 35 s (36 k-points, spin-polarised) on 4 vCPUs (Intel Xeon), summing to 90 s.", "r²SCAN single point, 19 runs: from 9 s (12 atoms, 120 k-points, spin-polarised, light settings) to 2.0 min (24 atoms, 168 k-points, spin-polarised) on 16 vCPUs, summing to 13 min.", "r²SCAN relaxation, 5 runs: from 14 s (12 atoms, 60 k-points, spin-polarised, 6 steps) to 2.4 min (24 atoms, 168 k-points, spin-polarised, 5 steps) on 16 vCPUs (Intel Xeon), summing to 5.9 min.", "r²SCAN single point with band energies, 3 runs (24 atoms, 168 k-points, spin-polarised): from 1.9 min (bands at 78 k-points) to 2.5 min (bands at 51 k-points) on 16 vCPUs (Intel Xeon), summing to 6.3 min.", "r²SCAN single point with density of states (24 atoms, 36 k-points, 288-point k-mesh for the density of states, spin-polarised): 62 s on 16 vCPUs (Intel Xeon).", "r²SCAN+SOC single point with density of states (24 atoms, 36 k-points, 288-point k-mesh for the density of states): 31 min on 16 vCPUs (Intel Xeon).", "r²SCAN+SOC single point with band energies (24 atoms, 36 k-points, bands at 13 k-points): 2.1 min on 16 vCPUs (Intel Xeon).", "Together these used 16 vCPU-hours."]}}